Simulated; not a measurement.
{"formula": "Ba3Fe2RhO9", "space_group": "P6_3mc", "property": "magnetic ordering temperature, exchange couplings and magnons", "method": {"name": "r²SCAN linear response, with a classical Monte Carlo", "program": "The DFT code and UppASD 6.0.2"}, "notes": ["These values belong to the calculated collinear order, which may well not be the real one, and another order would have others.", "The spins are turned slightly, with all the electrons free to relax, and the energy is mapped on E = −Σ J e·e over pairs of unit vectors, so a positive J favours parallel spins.", "In a ferrimagnet the Curie–Weiss temperature describes only the susceptibility far above the transition, and says little about the transition itself.", "The response leaves out the U with which the crystal was relaxed.", "The Curie–Weiss temperature is much rougher than an ordering temperature, and can have the wrong sign where couplings compete.", "A coupling's neighbours are the number of such pairs that an atom of its first site has, on average.", "An element's sites are numbered as they come in the structure.", "The remaining notes are on the crystal's structure and ground state.", "r²SCAN+U can choose the wrong magnetic order, or give one to a crystal that really has none."], "caution": "The crystal's structure or ground state is in some doubt; see the notes after the results.", "structure": {"cell": {"a": 5.74, "c": 14.092}, "sites": [["Ba", "2a", 0, 0, 0], ["Ba", "2b", "1/3", "2/3", 0.1585], ["Ba", "2b", "1/3", "2/3", 0.8415], ["Fe", "2a", 0, 0, 0.2418], ["Fe", "2b", "1/3", "2/3", 0.6036], ["Rh", "2b", "1/3", "2/3", 0.4082], ["O", "6c", 0.1704, 0.8296, 0.3329], ["O", "6c", 0.166, 0.834, 0.6694], ["O", "6c", 0.4842, 0.5158, 0.4958]], "relaxed_in": "r²SCAN+U (U = 2.5 eV on Fe)", "starting_structure": "a guess, made by putting other elements into another crystal's structure, and relaxing or resizing it with learned potentials"}, "values": {"curie_temperature_K": 336, "mean_field_temperature_K": 678, "curie_weiss_temperature_K": -732, "model_keeps_the_order": true, "magnon_bandwidth_meV": 93, "spin_wave_stiffness_meV_Å2": 451, "exchange_stiffness_pJ_per_m": 2.7, "mean_spins_with_what_they_induce_μB": {"Fe1": 4.66, "Fe2": 4.22, "Rh": 2.57}, "chief_couplings": [{"pair": "Fe2–Rh", "distance_Å": 2.75, "neighbours": 1, "spins": "opposed", "J_meV": -81.6}, {"pair": "Fe2–Rh", "distance_Å": 5.42, "neighbours": 3, "spins": "opposed", "J_meV": -10.3}, {"pair": "Fe1–Fe2", "distance_Å": 3.84, "neighbours": 3, "spins": "opposed", "J_meV": -52.4}, {"pair": "Fe1–Rh", "distance_Å": 4.06, "neighbours": 3, "spins": "parallel", "J_meV": 4.1}, {"pair": "Fe2–Fe2", "distance_Å": 5.74, "neighbours": 6, "spins": "parallel", "J_meV": -4.4}, {"pair": "Rh–Rh", "distance_Å": 5.74, "neighbours": 6, "spins": "parallel", "J_meV": -1.9}]}, "ground_state": {"method": "r²SCAN+U", "program": "dft", "energy_above_hull_meV_per_atom": 0, "magnetic_order": "ferrimagnetic", "kind_of_order_is_decided_in_this_method": false}, "notes_on_the_results": {"notes": ["In this calculation it is an insulator, with a gap of 0.26 eV. That is judged on a k-mesh, between whose points so narrow a gap may close. The moments on O1 (0.31 μB) and O3 (0.11 μB) count as induced, and not as spins. Induced moments are by Hirshfeld's partitioning.", "All of one atom's couplings add up to: Fe1 +161, Fe2 +232, Rh +105 meV. In such a sum each counts as positive where it favours this order. The model fades them out between 7 and 14 Å, and each sum is of the faded ones, though the chief couplings are given whole. In the model, parallel spins lie 174 meV per spin above this order, with the structure held.", "In the model this order is stable against every small turn, so no spiral, canting or other order lies lower.", "The magnons are from linear spin-wave theory without anisotropy. Their stiffness is the geometric mean of three principal values that run from 380 to 640 meV Å².", "The response is on a k-mesh of 108 points, with a smearing of 0.05 eV.", "Moments on 4d and 5d elements, here Rh, often shrink when they're turned far, which this model leaves out.", "With the same couplings, quantum spins that all had one S would have mean-field and Curie–Weiss temperatures (S + 1)/S times as large as these classical ones. But the model's moments differ in size, and if the real spins do too, no such factor holds.", "For Cr, Mn, Fe and Ni, r²SCAN's couplings are usually too strong (judging by Alaei et al., arXiv:2504.15764). Classical spins order too low, which partly hides that in the temperature.", "The remaining notes are on the crystal's structure and ground state.", "The magnetic order is undecided, since the lowest states are too close to rank with confidence.", "Against the structure on which the magnetic orders were first compared, the lowest one's relaxation shifts atoms by up to 0.10 Å.", "The crystal has moments on Rh, which has no U, and in our tests on such compounds the gap in r²SCAN+U was typically a third of HSE06's.", "The ground state leaves out spin–orbit coupling, which is strong on Rh, and can change or remove the moments, and with them the order and any gap."]}, "run_times": {"this_property": ["r²SCAN single point (30 atoms, 50 k-points, spin-polarised, light settings): 2.7 min on 4 vCPUs (Intel Xeon).", "r²SCAN single point with exchange couplings (30 atoms, 108 k-points, spin-polarised): 11 min on 16 vCPUs (Intel Xeon).", "UppASD, classical Heisenberg Monte Carlo temperature scan with the model's ground state and spin waves (6 spins and 510 couplings per cell, supercells of some thousands of spins): 1.9 min on 2 vCPUs (AMD EPYC).", "Together these used 3.3 vCPU-hours."]}}